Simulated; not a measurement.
{"formula": "RbTlIrF6", "space_group": "P-31c", "property": "altermagnetism and spin splitting", "method": {"name": "r²SCAN", "program": "dft", "known_error": "Its classing of a given order agreed with a second analysis for all 137 antiferromagnets in our tests, so it is as sure as the calculated order and structure."}, "notes": ["These values belong to the calculated collinear order, which may well not be the real one, and another order would have others.", "In the calculated order, spins are opposed in all of the Ir–Ir pairs at 5.60 Å and in none at 6.79 Å. The real crystal's pattern can be another.", "The values leave out spin–orbit coupling.", "The remaining notes are on the crystal's structure and ground state.", "With spin–orbit coupling a gap in r²SCAN is usually too narrow, so it needn't be nearer the real one than the gap without.", "The magnetic orders were compared without spin–orbit coupling, which is strong on Ir, and can change which is lowest.", "r²SCAN can choose the wrong magnetic order, or give one to a crystal that really has none."], "caution": "The crystal's structure or ground state is in some doubt; see the notes after the results.", "structure": {"cell": {"a": 6.789, "c": 8.007}, "sites": [["Rb", "2c", "1/3", "2/3", 0.25], ["Tl", "2b", 0, 0, 0], ["Ir", "2d", "2/3", "1/3", 0.25], ["F", "12i", 0.0974, 0.4235, 0.6163]], "relaxed_in": "r²SCAN", "starting_structure": "a calculated one from the Alexandria database"}, "values": {"is_altermagnet": false, "largest_spin_moment_within_a_sphere_μB": 0.51}, "ground_state": {"method": "r²SCAN", "program": "dft", "energy_above_hull_meV_per_atom": 44, "magnetic_order": "antiferromagnetic", "kind_of_order_is_decided_in_this_method": false}, "notes_on_the_results": {"notes": ["It isn't an altermagnet, since an inversion takes one spin's atoms to the other's, which makes the two spins' bands the same at every k-point. None of the orders that were searched is one.", "The remaining notes are on the crystal's structure and ground state.", "The magnetic order is undecided, since the lowest states are too close to rank with confidence.", "A distortion to a lower symmetry strains the crystal by up to 0.7% and shifts atoms by up to 0.06 Å, which is averaged out in the structure that is given.", "Without a U, the gap in r²SCAN of a compound with moments on an open d shell can be several times too narrow."]}}